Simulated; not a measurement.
{"formula": "RbMgF3", "space_group": "P6_3/mmc", "property": "infrared spectrum", "method": {"name": "r²SCAN, from the harmonic vibrations at Γ and the Born charges", "program": "dft", "known_error": "In our tests of r²SCAN on 200 measured infrared and Raman lines of 41 crystals, half of the frequencies were within 1.6% and nine in ten within 7%, soft ones worst, but no intensity was compared with a measurement."}, "notes": ["By symmetry, the optical modes are 5A1g + 6E1g + 8E2g, seen in Raman spectra alone; 6A2u + 8E1u, seen in infrared spectra alone; and A1u + 2A2g + 6B1g + 2B1u + B2g + 6B2u + 7E2u, seen in neither.", "Only a few kinds of bond are examined in naming a mode's motion, so it may also stretch others.", "The lines are at their harmonic, transverse frequencies. Stability away from Γ wasn't calculated. Intensities are areas, averaged over directions and for a mole of the formula as it's written. A relative one has the largest as 100, and is null where symmetry forbids the line. Brackets give the direction of the field that is absorbed. Only the main shares of the kinetic energy are given.", "The remaining notes are on the crystal's structure and ground state.", "The gap of a halide in r²SCAN is typically 25 to 35% too narrow, by our tests."], "structure": {"cell": {"a": 5.827, "c": 14.191}, "sites": [["Rb", "2b", 0, 0, 0.25], ["Rb", "4f", "1/3", "2/3", 0.0977], ["Mg", "2a", 0, 0, 0], ["Mg", "4f", "1/3", "2/3", 0.6528], ["F", "6h", 0.5202, 0.0404, 0.25], ["F", "12k", 0.1659, 0.3318, 0.5797]], "relaxed_in": "r²SCAN", "starting_structure": "a calculated one from the Materials Project"}, "values": {"infrared_active_lines": 14, "strongest_line_cm-1": 443, "its_intensity_km_per_mol": 372, "total_intensity_km_per_mol": 1094, "highest_polar_longitudinal_frequency_cm-1": 535, "lines": [{"frequency_cm-1": 65, "symmetry": "E2g", "relative_intensity": null, "raman_active": true, "kinetic_energy": "Rb 74%, F 20%"}, {"frequency_cm-1": 66, "symmetry": "E2u", "relative_intensity": null, "raman_active": false, "kinetic_energy": "Rb 58%, F 29%"}, {"frequency_cm-1": 88, "symmetry": "B1g", "relative_intensity": null, "raman_active": false, "kinetic_energy": "Rb 98%"}, {"frequency_cm-1": 93, "symmetry": "E1g", "relative_intensity": null, "raman_active": true, "kinetic_energy": "Rb 74%, F 23%"}, {"frequency_cm-1": 95, "symmetry": "B2u", "relative_intensity": null, "raman_active": false, "kinetic_energy": "Rb 96%"}, {"frequency_cm-1": 96, "symmetry": "A2u (∥ c)", "relative_intensity": 1, "raman_active": false, "kinetic_energy": "Rb 93%"}, {"frequency_cm-1": 97, "symmetry": "A1g", "relative_intensity": null, "raman_active": true, "kinetic_energy": "Rb 99%"}, {"frequency_cm-1": 102, "symmetry": "E1u (⊥ c)", "relative_intensity": 0, "raman_active": false, "kinetic_energy": "Rb 97%"}, {"frequency_cm-1": 105, "symmetry": "B1g", "relative_intensity": null, "raman_active": false, "kinetic_energy": "Rb 95%"}, {"frequency_cm-1": 107, "symmetry": "E2g", "relative_intensity": null, "raman_active": true, "kinetic_energy": "Rb 98%"}, {"frequency_cm-1": 125, "symmetry": "A2u (∥ c)", "relative_intensity": 10, "raman_active": false, "kinetic_energy": "Rb 55%, F 33%"}, {"frequency_cm-1": 126, "symmetry": "A2g", "relative_intensity": null, "raman_active": false, "kinetic_energy": "F 100%"}, {"frequency_cm-1": 129, "symmetry": "E1g", "relative_intensity": null, "raman_active": true, "kinetic_energy": "F 73%, Rb 25%"}, {"frequency_cm-1": 136, "symmetry": "E2u", "relative_intensity": null, "raman_active": false, "kinetic_energy": "F 47%, Rb 40%"}, {"frequency_cm-1": 139, "symmetry": "E1u (⊥ c)", "relative_intensity": 25, "raman_active": false, "kinetic_energy": "Rb 49%, F 39%"}, {"frequency_cm-1": 140, "symmetry": "E2g", "relative_intensity": null, "raman_active": true, "kinetic_energy": "F 85%"}, {"frequency_cm-1": 144, "symmetry": "B1u", "relative_intensity": null, "raman_active": false, "kinetic_energy": "F 100%"}, {"frequency_cm-1": 150, "symmetry": "B2g", "relative_intensity": null, "raman_active": false, "kinetic_energy": "F 100%"}, {"frequency_cm-1": 165, "symmetry": "E2g", "relative_intensity": null, "raman_active": true, "kinetic_energy": "F 74%"}, {"frequency_cm-1": 174, "symmetry": "A2g", "relative_intensity": null, "raman_active": false, "kinetic_energy": "F 100%"}, {"frequency_cm-1": 174, "symmetry": "E1u (⊥ c)", "relative_intensity": 0, "raman_active": false, "kinetic_energy": "F 96%"}, {"frequency_cm-1": 178, "symmetry": "B1g", "relative_intensity": null, "raman_active": false, "kinetic_energy": "F 52%, Mg 43%"}, {"frequency_cm-1": 186, "symmetry": "B2u", "relative_intensity": null, "raman_active": false, "kinetic_energy": "F 63%, Mg 34%"}, {"frequency_cm-1": 193, "symmetry": "A1u", "relative_intensity": null, "raman_active": false, "kinetic_energy": "F 100%"}, {"frequency_cm-1": 200, "symmetry": "B1u", "relative_intensity": null, "raman_active": false, "kinetic_energy": "F 100%"}, {"frequency_cm-1": 205, "symmetry": "E2u", "relative_intensity": null, "raman_active": false, "kinetic_energy": "F 97%"}, {"frequency_cm-1": 218, "symmetry": "E1u (⊥ c)", "relative_intensity": 0, "raman_active": false, "kinetic_energy": "F 95%"}, {"frequency_cm-1": 246, "symmetry": "E1g", "relative_intensity": null, "raman_active": true, "kinetic_energy": "F 91%"}, {"frequency_cm-1": 261, "symmetry": "A2u (∥ c)", "relative_intensity": 8, "raman_active": false, "kinetic_energy": "F 73%, Mg 27%"}, {"frequency_cm-1": 262, "symmetry": "E2g", "relative_intensity": null, "raman_active": true, "kinetic_energy": "F 100%"}, {"frequency_cm-1": 262, "symmetry": "A1g", "relative_intensity": null, "raman_active": true, "kinetic_energy": "F 94%"}, {"frequency_cm-1": 268, "symmetry": "E2u", "relative_intensity": null, "raman_active": false, "kinetic_energy": "F 78%, Mg 21%", "motion": "stretches Mg–F"}, {"frequency_cm-1": 271, "symmetry": "E1g", "relative_intensity": null, "raman_active": true, "kinetic_energy": "F 70%, Mg 29%", "motion": "stretches Mg–F"}, {"frequency_cm-1": 279, "symmetry": "B1g", "relative_intensity": null, "raman_active": false, "kinetic_energy": "F 97%"}, {"frequency_cm-1": 279, "symmetry": "E2u", "relative_intensity": null, "raman_active": false, "kinetic_energy": "F 74%, Mg 26%"}, {"frequency_cm-1": 287, "symmetry": "E1g", "relative_intensity": null, "raman_active": true, "kinetic_energy": "F 84%, Mg 16%"}, {"frequency_cm-1": 300, "symmetry": "E1u (⊥ c)", "relative_intensity": 65, "raman_active": false, "kinetic_energy": "F 59%, Mg 41%"}, {"frequency_cm-1": 315, "symmetry": "A2u (∥ c)", "relative_intensity": 34, "raman_active": false, "kinetic_energy": "Mg 62%, F 38%"}, {"frequency_cm-1": 317, "symmetry": "E2g", "relative_intensity": null, "raman_active": true, "kinetic_energy": "F 90%"}, {"frequency_cm-1": 323, "symmetry": "E1u (⊥ c)", "relative_intensity": 3, "raman_active": false, "kinetic_energy": "F 90%"}, {"frequency_cm-1": 331, "symmetry": "E2g", "relative_intensity": null, "raman_active": true, "kinetic_energy": "F 90%", "motion": "stretches Mg–F"}, {"frequency_cm-1": 346, "symmetry": "B2u", "relative_intensity": null, "raman_active": false, "kinetic_energy": "F 81%, Mg 19%"}, {"frequency_cm-1": 361, "symmetry": "E2u", "relative_intensity": null, "raman_active": false, "kinetic_energy": "Mg 97%", "motion": "stretches Mg–F"}, {"frequency_cm-1": 377, "symmetry": "A1g", "relative_intensity": null, "raman_active": true, "kinetic_energy": "F 60%, Mg 40%"}, {"frequency_cm-1": 392, "symmetry": "E1u (⊥ c)", "relative_intensity": 0, "raman_active": false, "kinetic_energy": "Mg 72%, F 28%", "motion": "stretches Mg–F"}, {"frequency_cm-1": 395, "symmetry": "B2u", "relative_intensity": null, "raman_active": false, "kinetic_energy": "Mg 65%, F 35%"}, {"frequency_cm-1": 404, "symmetry": "E1g", "relative_intensity": null, "raman_active": true, "kinetic_energy": "F 59%, Mg 41%", "motion": "stretches Mg–F"}, {"frequency_cm-1": 412, "symmetry": "A2u (∥ c)", "relative_intensity": 38, "raman_active": false, "kinetic_energy": "Mg 56%, F 43%", "motion": "stretches Mg–F"}, {"frequency_cm-1": 427, "symmetry": "E2g", "relative_intensity": null, "raman_active": true, "kinetic_energy": "Mg 60%, F 40%", "motion": "stretches Mg–F"}, {"frequency_cm-1": 434, "symmetry": "E2u", "relative_intensity": null, "raman_active": false, "kinetic_energy": "F 71%, Mg 29%", "motion": "stretches Mg–F"}, {"frequency_cm-1": 443, "symmetry": "E1u (⊥ c)", "relative_intensity": 100, "raman_active": false, "kinetic_energy": "F 56%, Mg 44%", "motion": "stretches Mg–F"}, {"frequency_cm-1": 446, "symmetry": "B1g", "relative_intensity": null, "raman_active": false, "kinetic_energy": "F 83%, Mg 16%", "motion": "stretches Mg–F"}, {"frequency_cm-1": 447, "symmetry": "A1g", "relative_intensity": null, "raman_active": true, "kinetic_energy": "F 91%", "motion": "stretches Mg–F"}, {"frequency_cm-1": 455, "symmetry": "B2u", "relative_intensity": null, "raman_active": false, "kinetic_energy": "F 72%, Mg 28%", "motion": "stretches Mg–F"}, {"frequency_cm-1": 463, "symmetry": "A2u (∥ c)", "relative_intensity": 9, "raman_active": false, "kinetic_energy": "F 74%, Mg 26%", "motion": "stretches Mg–F"}, {"frequency_cm-1": 512, "symmetry": "B1g", "relative_intensity": null, "raman_active": false, "kinetic_energy": "F 61%, Mg 38%", "motion": "stretches Mg–F"}, {"frequency_cm-1": 525, "symmetry": "A1g", "relative_intensity": null, "raman_active": true, "kinetic_energy": "F 55%, Mg 45%", "motion": "stretches Mg–F"}, {"frequency_cm-1": 534, "symmetry": "B2u", "relative_intensity": null, "raman_active": false, "kinetic_energy": "Mg 54%, F 45%", "motion": "stretches Mg–F"}]}, "ground_state": {"method": "r²SCAN", "program": "dft", "energy_above_hull_meV_per_atom": 0, "magnetic_order": "none"}, "notes_on_the_results": {"notes": ["The Born charges, as means over directions and each element's atoms, are 1.24 for Rb, 2.02 for Mg and −1.09 for F."]}, "run_times": {"this_property": ["r²SCAN DFPT Γ-point phonons, permittivity and Born charges with their ground state (30 atoms, 32 k-points, further k-points of its own for the field's response): 47 s on 16 vCPUs (AMD EPYC)."]}}